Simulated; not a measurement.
{"subject": "A step of wet etching: the Si–Si bond of SiH(SiH₃)₂–SiH₃, attacked in water by water, helped by NH₃, with 3 further water molecules", "context": "The cluster is a free molecule that stands for one site of silicon, with no lattice to hold it. The etchant is met in ammonia and the SC-1 clean. Clusters and etchants are crossed systematically, so this needn't be a workable etch, and one step's rate isn't a film's etch rate.", "cluster_smiles": "[SiH3][SiH:1]([SiH3])[SiH3:2]", "etchant_smiles": "[OH2:3].N", "numbered_atoms": "1 is the centre, 2 leaves it, and 3 or an atom like it attacks. Protons on N, O, S and halogens are free to move, so the names are of the starting forms.", "total_charge": 0, "method": {"search": "A learned potential (OrbMol-v2), with a correction for the solvent that we fitted to DFT, searched at random for the complexes, intermediates and saddles, with protons passing directly or by way of the other molecules. It kept only paths on which the named etchant breaks the named bond, though a water may bind the centre too, and which leave the cluster's other bonds whole. So an attack by another of the molecules, on another bond or on a capping group may be faster. Most of that search ran on a quicker network that we taught to copy the potential, which then refined the lowest. All structures are closed shells, so no path by way of radicals, or of the solid's own electrons and holes, was searched.", "structures_and_vibrations": "B3LYP-D4 in PySCF, in a C-PCM continuum of water with SMD's radii (but at least 2 Å for metals), then converged the lowest candidates, followed each saddle downhill to both its ends by relaxations in short steps, and gave the vibrations, by differences of its forces. Its basis is def2-SVP on H to F, and def2-TZVP on heavier atoms without the main groups' f functions, with diffuse functions on N, chalcogens and halogens. Every structure, vibration and energy here is from DFT or beyond. ", "energies": "Final energies are single points by PySCF, in the def2-TZVPD basis with density fitting, in SMD's continuum of water at 25 °C, with SMD18's radii for Br and I and at least 2 Å for each metal. Elements past Kr have def2's scalar-relativistic core potentials, and there is no other relativity, no spin–orbit coupling and no counterpoise correction. The second continuum is C-PCM, with 1.2 times the van der Waals radii (1.32 Å for H, and at least 2.4 Å for metals) and no surface tensions. The values in a vacuum are on the same structures. There most ions with two or more negative charges don't bind their last electrons, which only the basis holds in. CCSD(T) is a composite estimate of its basis limit in a vacuum, with ωB97M-V's solvation energy added: Hartree–Fock in quadruple zeta, MP2's correlation extrapolated from triple and quadruple zeta (both by PySCF), and Psi4's DLPNO-CCSD(T) less its local MP2 in triple zeta, with its normal cut-offs, but for a tight one on pairs and looser ones on triples. The bases are jun-cc-pV(n+d)Z for H, B to F and Al to Cl, cc-pwCVnZ for the d block, and aug-cc-pwCVnZ less its highest diffuse shell for the heavier p block, with core potentials from Cu on. The d block's outer cores and the heavier p block's d shells are correlated, and other cores are frozen. On 14 small reactions of ours, the local approximation was 0.014 eV (0.6% of their mean size) from canonical CCSD(T) on average, and at most 0.04 eV (3%), and bound every complex a little too weakly.", "charges_and_bond_orders": "Charges, Wiberg's bond orders (both in intrinsic atomic orbitals) and frontier levels are ωB97M-V's in SMD. Atoms are numbered by their lines in that point's own structure, and angles are in degrees.", "free_energies": "A free energy adds to each method's energy the zero-point and thermal terms of a rigid rotor and harmonic oscillator, with Grimme's free-rotor entropy for soft modes, at 1 mol/L. Each state is the lowest arrangement that was found for it, with no symmetry number or entropy of conformers, so values are for one bond. Changes of conformer and of hydrogen bonds, the moves of protons away from an intermediate's centre or within the reactants' and products' complexes, and a metal's uptake of water are all taken to be fast.", "barriers_and_rates": "The barrier is the largest rise in free energy along the path, from the separate reactants, their complex, or any intermediate that is reached before that rise's top. B3LYP-D4, with estimated thermal terms, judges which minima off the path are so reached. But where such a minimum seemed deep enough to raise the barrier, and its way in lay within about 30 kJ/mol of that top, ωB97M-V at 25 °C settles it for all methods. Every method's barrier is along the path that is lowest by ωB97M-V, which needn't be its own lowest. Rates are Eyring's, with no tunnelling or recrossing. The continuum is that of pure water at 25 °C at every temperature, which is a rough stand-in for a hot or concentrated bath, and its own entropy is counted in the energy. Bringing molecules together costs a gas's entropy here, so a barrier from the separate reactants probably grows too fast with temperature, by roughly 15 kJ/mol in 100 K, and these rates give no reliable activation energy."}, "known_errors": "These calculations missed their check against measurements, in every method. On 31 measured rates of molecules in water, ωB97M-V's barriers are 13 kJ/mol (17%) off on average, which is over a hundredfold in rate. It orders 49 of 53 clearly different pairs of molecules' rates rightly, but its differences are about as far off as the measured ones are large. Against 19 etch rates of Si, Ge and their compounds, each taken as one site's barrier, it's 27 kJ/mol (30%) off, and orders only 16 of 21 clear pairs rightly, so it doesn't predict selectivities. Its 22 activation energies are 30 kJ/mol (51%) too low on average. No molecule tested an oxidation, fluoride's attack on Si, or any bond of Si or Ge but Si–O, and nothing tested HfO₂, ZrO₂, a low-k film or any III–V compound but AlN. For Si–Si and Si–H bonds, ωB97M-V's barriers are 4 kJ/mol (5%) off on average against five etch rates of silicon, in baths with no oxidant. Water's own path also runs in such a bath, so a barrier above water's doesn't mean that this etchant slows the step. In our own tests, three new searches in place of the one, with an earlier and less thorough way of following them up, moved 102 barriers by 4 kJ/mol (6%) on average, 13 of them by over 10, and by at most 26. Converging and vibrating the structures again in a triple-zeta basis on every atom moved 21 smaller cases' barriers by 1.2 kJ/mol (1.4%) on average, and by at most 4. The forces leave out the grid's response. Adding it, on a finer grid, moved 34 structures' free energies by 0.3 kJ/mol on average (0.4% of a typical barrier), and by at most 3.", "separate_reactants": {"about": "The zero of every level is the cluster alone at 1 mol/L, and the etchant together with its waters at 1 mol/L, each in the continuum.", "cluster": {"centre": "Si2", "centre's_charge": -0.0, "centre's_neighbours": [{"atoms": "Si2–Si4", "group": "SiH₃, which leaves", "length_ang": 2.346, "bond_order": 1.0, "charge": 0.41}, {"atoms": "Si2–Si1", "group": "SiH₃", "length_ang": 2.346, "bond_order": 1.0, "charge": 0.41, "angle_from_the_leaving_atom": 110}, {"atoms": "Si2–Si3", "group": "SiH₃", "length_ang": 2.346, "bond_order": 1.0, "charge": 0.41, "angle_from_the_leaving_atom": 110}, {"atoms": "Si2–H8", "group": "H", "length_ang": 1.491, "bond_order": 0.96, "charge": -0.09, "angle_from_the_leaving_atom": 109}], "highest_filled_eV": -9.767, "lowest_empty_eV": 1.078}, "etchant_with_its_waters": {"molecules": "NH₃ + 4 H₂O", "highest_filled_eV": -10.638, "imaginary_modes_counted_as_real_per_cm": ["34i"]}}, "mechanism": "associative: the centre takes a new group, and the bond breaks afterwards", "lowest_path_found": [{"point": "the reactants' complex", "molecules": "Si₄H₁₀ + NH₃ + 4 H₂O", "free_energy_at_25_C_kJ_per_mol": {"ωB97M-V": 30.1, "PBE0-D3(BJ)": 29.4, "r²SCAN-D4": 30.5, "LC-ωPBE-D3(BJ)": 28.5, "ωB97M-V in C-PCM": 38.6}, "energy_without_thermal_terms_by_ωB97M-V_kJ_per_mol": -24.8, "centre": "Si2", "centre's_charge": -0.01, "centre's_neighbours": [{"atoms": "Si2–Si4", "group": "SiH₃, which leaves", "length_ang": 2.346, "bond_order": 1.0, "charge": 0.41}, {"atoms": "Si2–Si1", "group": "SiH₃", "length_ang": 2.346, "bond_order": 1.0, "charge": 0.41, "angle_from_the_leaving_atom": 109}, {"atoms": "Si2–Si3", "group": "SiH₃", "length_ang": 2.346, "bond_order": 1.0, "charge": 0.41, "angle_from_the_leaving_atom": 109}, {"atoms": "Si2–H13", "group": "H", "length_ang": 1.485, "bond_order": 0.96, "charge": -0.09, "angle_from_the_leaving_atom": 110}]}, {"point": "saddle 1", "what": "Between the two ends of its descents, Si2–O8 forms.", "unstable_mode_per_cm": "102i", "that_mode_mostly_changes": ["Si2–O8"], "free_energy_at_25_C_kJ_per_mol": {"ωB97M-V": 84.0, "PBE0-D3(BJ)": 82.0, "r²SCAN-D4": 77.4, "LC-ωPBE-D3(BJ)": 85.0, "ωB97M-V in C-PCM": 84.8}, "energy_without_thermal_terms_by_ωB97M-V_kJ_per_mol": 20.4, "centre": "Si2", "centre's_charge": 0.14, "centre's_neighbours": [{"atoms": "Si2–Si4", "group": "SiH₃, which leaves", "length_ang": 2.341, "bond_order": 0.98, "charge": 0.39}, {"atoms": "Si2–Si1", "group": "SiH₃", "length_ang": 2.341, "bond_order": 0.98, "charge": 0.4, "angle_from_the_leaving_atom": 119}, {"atoms": "Si2–Si3", "group": "SiH₃", "length_ang": 2.342, "bond_order": 0.98, "charge": 0.39, "angle_from_the_leaving_atom": 120}, {"atoms": "Si2–O8", "group": "OH", "length_ang": 2.195, "bond_order": 0.2, "charge": -0.9, "hydrogen_bonds_accepted": 2, "angle_from_the_leaving_atom": 84}, {"atoms": "Si2–H13", "group": "H", "length_ang": 1.555, "bond_order": 0.79, "charge": -0.24, "angle_from_the_leaving_atom": 97}]}, {"point": "intermediate 1", "what": "an adduct", "molecules": "Si₄H₁₁O⁻ + NH₄⁺ + 3 H₂O", "free_energy_at_25_C_kJ_per_mol": {"ωB97M-V": 73.7, "PBE0-D3(BJ)": 69.5, "r²SCAN-D4": 69.1, "LC-ωPBE-D3(BJ)": 77.5, "ωB97M-V in C-PCM": 74.0}, "energy_without_thermal_terms_by_ωB97M-V_kJ_per_mol": 11.1, "centre": "Si2", "centre's_charge": 0.37, "centre's_neighbours": [{"atoms": "Si2–Si4", "group": "SiH₃, which leaves", "length_ang": 2.345, "bond_order": 0.96, "charge": 0.33}, {"atoms": "Si2–Si1", "group": "SiH₃", "length_ang": 2.342, "bond_order": 0.96, "charge": 0.34, "angle_from_the_leaving_atom": 115}, {"atoms": "Si2–Si3", "group": "SiH₃", "length_ang": 2.542, "bond_order": 0.72, "charge": 0.13, "angle_from_the_leaving_atom": 88}, {"atoms": "Si2–O9", "group": "OH", "length_ang": 1.883, "bond_order": 0.37, "charge": -0.88, "hydrogen_bonds_accepted": 2, "angle_from_the_leaving_atom": 92}, {"atoms": "Si2–H13", "group": "H", "length_ang": 1.498, "bond_order": 0.88, "charge": -0.16, "angle_from_the_leaving_atom": 124}], "imaginary_modes_counted_as_real_per_cm": ["13i"]}, {"point": "saddle 2", "what": "Between the two ends of its descents, Si2–Si4 breaks.", "unstable_mode_per_cm": "73i", "that_mode_mostly_changes": ["Si2–Si4"], "free_energy_at_25_C_kJ_per_mol": {"ωB97M-V": 101.9, "PBE0-D3(BJ)": 100.0, "r²SCAN-D4": 99.3, "LC-ωPBE-D3(BJ)": 113.3, "ωB97M-V in C-PCM": 105.8}, "energy_without_thermal_terms_by_ωB97M-V_kJ_per_mol": 39.4, "centre": "Si2", "centre's_charge": 0.55, "centre's_neighbours": [{"atoms": "Si2–Si4", "group": "SiH₃, which leaves", "length_ang": 2.981, "bond_order": 0.34, "charge": -0.14}, {"atoms": "Si2–Si1", "group": "SiH₃", "length_ang": 2.334, "bond_order": 0.97, "charge": 0.35, "angle_from_the_leaving_atom": 80}, {"atoms": "Si2–Si3", "group": "SiH₃", "length_ang": 2.339, "bond_order": 0.97, "charge": 0.35, "angle_from_the_leaving_atom": 81}, {"atoms": "Si2–O8", "group": "OH", "length_ang": 1.717, "bond_order": 0.64, "charge": -0.83, "hydrogen_bonds_accepted": 2, "angle_from_the_leaving_atom": 82}, {"atoms": "Si2–H13", "group": "H", "length_ang": 1.522, "bond_order": 0.79, "charge": -0.22, "angle_from_the_leaving_atom": 173}]}, {"point": "intermediate 2", "what": "an intermediate with the bond broken and a new group on the centre", "molecules": "Si₃H₈O + SiH₃⁻ + NH₄⁺ + 3 H₂O", "free_energy_at_25_C_kJ_per_mol": {"ωB97M-V": 84.1, "PBE0-D3(BJ)": 84.2, "r²SCAN-D4": 81.9, "LC-ωPBE-D3(BJ)": 96.3, "ωB97M-V in C-PCM": 89.9}, "energy_without_thermal_terms_by_ωB97M-V_kJ_per_mol": 26.1, "centre": "Si2", "centre's_charge": 0.66, "centre's_neighbours": [{"atoms": "Si2–Si4", "group": "SiH₃, which leaves", "length_ang": 3.995, "bond_order": 0, "charge": -0.26}, {"atoms": "Si2–Si1", "group": "SiH₃", "length_ang": 2.355, "bond_order": 0.97, "charge": 0.34, "angle_from_the_leaving_atom": 71}, {"atoms": "Si2–Si3", "group": "SiH₃", "length_ang": 2.349, "bond_order": 0.98, "charge": 0.37, "angle_from_the_leaving_atom": 156}, {"atoms": "Si2–O8", "group": "OH", "length_ang": 1.674, "bond_order": 0.74, "charge": -0.89, "hydrogen_bonds_accepted": 1, "angle_from_the_leaving_atom": 53}, {"atoms": "Si2–H13", "group": "H", "length_ang": 1.492, "bond_order": 0.9, "charge": -0.16, "angle_from_the_leaving_atom": 94}]}, {"point": "saddle 3", "what": "Between the two ends of its descents, H25 moves from O7 to Si4.", "unstable_mode_per_cm": "985i", "that_mode_mostly_changes": ["O7–H25", "Si4–H25"], "free_energy_at_25_C_kJ_per_mol": {"ωB97M-V": 88.7, "PBE0-D3(BJ)": 84.9, "r²SCAN-D4": 76.0, "LC-ωPBE-D3(BJ)": 98.6, "ωB97M-V in C-PCM": 95.7}, "energy_without_thermal_terms_by_ωB97M-V_kJ_per_mol": 35.2, "centre": "Si2", "centre's_charge": 0.68, "centre's_neighbours": [{"atoms": "Si2–Si4", "group": "SiH₃, which leaves", "length_ang": 4.01, "bond_order": 0, "charge": -0.04}, {"atoms": "Si2–Si1", "group": "SiH₃", "length_ang": 2.354, "bond_order": 0.97, "charge": 0.34, "angle_from_the_leaving_atom": 140}, {"atoms": "Si2–Si3", "group": "SiH₃", "length_ang": 2.359, "bond_order": 0.95, "charge": 0.32, "angle_from_the_leaving_atom": 70}, {"atoms": "Si2–O7", "group": "OH", "length_ang": 1.648, "bond_order": 0.81, "charge": -0.96, "hydrogen_bonds_accepted": 1, "angle_from_the_leaving_atom": 45}, {"atoms": "Si2–H13", "group": "H", "length_ang": 1.496, "bond_order": 0.89, "charge": -0.17, "angle_from_the_leaving_atom": 111}], "other_changing_bonds": [{"atoms": "Si4–H25", "length_ang": 1.879, "bond_order": 0.49}, {"atoms": "O7–H25", "length_ang": 1.196, "bond_order": 0.43}]}, {"point": "the products' complex", "molecules": "Si₃H₇O⁻ + SiH₄ + NH₄⁺ + 3 H₂O", "free_energy_at_25_C_kJ_per_mol": {"ωB97M-V": -28.3, "PBE0-D3(BJ)": -15.3, "r²SCAN-D4": -29.4, "LC-ωPBE-D3(BJ)": -21.7, "ωB97M-V in C-PCM": -22.6}, "energy_without_thermal_terms_by_ωB97M-V_kJ_per_mol": -76.3, "centre": "Si2", "centre's_charge": 0.72, "centre's_neighbours": [{"atoms": "Si2–Si4", "group": "SiH₄, which leaves", "length_ang": 4.335, "bond_order": 0, "charge": 0.56}, {"atoms": "Si2–Si1", "group": "SiH₃", "length_ang": 2.363, "bond_order": 0.94, "charge": 0.31}, {"atoms": "Si2–Si3", "group": "SiH₃", "length_ang": 2.363, "bond_order": 0.94, "charge": 0.31}, {"atoms": "Si2–O5", "group": "O", "length_ang": 1.62, "bond_order": 0.89, "charge": -1.02, "hydrogen_bonds_accepted": 3}, {"atoms": "Si2–H13", "group": "H", "length_ang": 1.5, "bond_order": 0.88, "charge": -0.18}], "imaginary_modes_counted_as_real_per_cm": ["16i"]}], "barrier": {"at_25_C_kJ_per_mol": {"ωB97M-V": 101.9, "PBE0-D3(BJ)": 100.0, "r²SCAN-D4": 99.3, "LC-ωPBE-D3(BJ)": 113.3, "ωB97M-V in C-PCM": 105.8}, "range_over_the_methods_kJ_per_mol": 14.0, "that_range_as_percent_of_ωB97M-V's_barrier": 14, "by_ωB97M-V_it_runs": "from the separate reactants to saddle 2", "its_parts_by_ωB97M-V_kJ_per_mol": {"energy_in_a_vacuum": 108.9, "the_continuum": -69.5, "zero_point_energy": 8.9, "thermal_enthalpy": -0.7, "minus_T_times_entropy": 54.4}, "the_same_rise_by_the_structures'_B3LYP-D4_kJ_per_mol": 118.8}, "rates": [{"celsius": 25, "barrier_by_ωB97M-V_kJ_per_mol": 101.9, "log10_of_the_rate_per_second_with_1_mol_per_L_of_etchant": {"ωB97M-V": -5.1, "PBE0-D3(BJ)": -4.7, "r²SCAN-D4": -4.6, "LC-ωPBE-D3(BJ)": -7.1, "ωB97M-V in C-PCM": -5.7}, "log10_of_the_dilute_rate_constant_from_the_separate_reactants_by_ωB97M-V_L_per_mol_s": -5.1}, {"celsius": 80, "barrier_by_ωB97M-V_kJ_per_mol": 112.3, "log10_of_the_rate_per_second_with_1_mol_per_L_of_etchant": {"ωB97M-V": -3.7, "PBE0-D3(BJ)": -3.4, "r²SCAN-D4": -3.3, "LC-ωPBE-D3(BJ)": -5.4, "ωB97M-V in C-PCM": -4.3}}], "net_reaction": {"about": "That bond's reaction with the neutral reagent, between separate molecules in the continuum with no explicit water, each at 1 mol/L but for water, which is pure. Against eight measured equilibria, ωB97M-V's net reactions are 28 kJ/mol (109%) too favourable for the four in which HF replaces a borate's OH, and 6 (47%) off on average for the rest.", "smiles": "O + [SiH3][SiH]([SiH3])[SiH3] >> O[SiH]([SiH3])[SiH3] + [SiH4]", "free_energy_at_25_C_kJ_per_mol": {"ωB97M-V": -60.4, "PBE0-D3(BJ)": -39.5, "r²SCAN-D4": -52.9, "LC-ωPBE-D3(BJ)": -45.9, "CCSD(T)": -53.1, "ωB97M-V in C-PCM": -64.4}, "energy_without_thermal_terms_by_ωB97M-V_kJ_per_mol": -42.9}, "other_saddles_or_held_points": {"about": "These are the structures' own B3LYP-D4 energies, with no thermal terms, above the reactants' complex. None is on the paths above.", "list": [{"between": ["the products' complex", "intermediate 1"], "is_a_saddle": true, "energy_kJ_per_mol": 79.7, "changing_bonds_ang": ["Si–Si 2.81", "Si–H 2.63"]}]}, "starts_in_the_search": 9259, "series": ["Si–SiH₃, with H or SiH₃ on the centre, in which what changes is the number of SiH₃ groups on the centre", "SiH–SiH₃, with SiH₃ or GeH₃ on the centre, in which what changes is the number of GeH₃ groups on the centre", "MH with three M′H₃ groups, one of which leaves, in which what changes is the elements M and M′", "SiH–SiH₃, with SiH₃ or OSiH₃ on the centre, in which what changes is the number of OSiH₃ groups on the centre", "SiH(SiH₃)₂–SiH₃ with each etchant"], "structures_ang": {"the separate cluster": ["Si -0.854 -2.035 -0.219", "Si -0.554 0.232 0.304", "Si -0.176 1.452 -1.663", "Si 1.281 0.477 1.745", "H 0.366 -2.557 -0.890", "H -1.093 -2.835 1.012", "H -2.010 -2.222 -1.136", "H -1.780 0.748 0.977", "H 1.048 0.942 -2.337", "H 0.017 2.896 -1.365", "H -1.322 1.314 -2.602", "H 1.491 1.907 2.096", "H 1.077 -0.292 3.001", "H 2.510 -0.028 1.078"], "the reactants' complex": ["Si 2.388 -2.092 0.281", "Si 1.398 0.034 0.317", "Si 2.976 1.670 -0.261", "Si 0.609 0.464 2.484", "O -1.925 -1.988 0.518", "N -1.262 2.881 -0.063", "O -1.953 -0.397 -2.833", "O -0.690 -2.724 -1.817", "O -2.631 0.545 -0.263", "H 3.591 -2.085 1.156", "H 1.451 -3.129 0.787", "H 2.813 -2.465 -1.094", "H 0.276 0.084 -0.655", "H 2.352 3.020 -0.261", "H 4.091 1.669 0.723", "H 3.543 1.415 -1.612", "H 1.730 0.320 3.451", "H -0.458 -0.501 2.864", "H 0.062 1.841 2.607", "H -1.417 -1.977 1.342", "H -2.147 -1.042 0.333", "H -0.925 3.098 0.877", "H -1.837 3.673 -0.359", "H -0.440 2.873 -0.673", "H -2.237 -0.033 -1.965", "H -1.494 -1.231 -2.592", "H -1.094 -3.557 -2.103", "H -1.086 -2.540 -0.929", "H -2.124 1.419 -0.154", "H -3.563 0.759 -0.109"], "saddle 1": ["Si 0.978 3.316 -0.591", "Si -0.752 1.786 -0.977", "Si -0.301 -0.232 -2.076", "Si -2.777 2.066 0.164", "O 2.375 0.121 0.605", "N 0.092 -3.522 0.379", "O -1.483 -1.457 1.308", "O -0.153 0.724 0.847", "O 2.705 -2.554 0.668", "H 2.137 3.043 -1.490", "H 0.525 4.703 -0.906", "H 1.504 3.338 0.802", "H -1.188 2.480 -2.299", "H 0.553 -1.213 -1.356", "H 0.365 0.046 -3.382", "H -1.578 -0.933 -2.402", "H -3.720 2.999 -0.520", "H -3.493 0.765 0.306", "H -2.578 2.591 1.546", "H 2.849 0.618 1.287", "H 1.395 0.366 0.723", "H -0.086 -3.729 -0.609", "H -0.066 -4.371 0.930", "H 1.086 -3.202 0.495", "H -0.983 -0.586 1.133", "H -0.560 -2.756 0.704", "H -2.344 -1.351 0.876", "H -0.224 1.299 1.624", "H 2.614 -1.562 0.692", "H 3.107 -2.794 1.517"], "intermediate 1": ["Si -0.018 -0.491 -3.200", "Si 0.744 0.757 -1.370", "Si 3.063 0.657 -2.405", "Si 1.576 -0.501 0.426", "O -2.403 -1.359 3.008", "N -2.289 -1.277 0.198", "O -0.495 0.410 3.846", "O -0.688 2.226 1.842", "O -0.926 0.976 -0.528", "H 0.621 -1.839 -3.170", "H -1.493 -0.724 -3.266", "H 0.368 0.134 -4.499", "H 0.889 2.243 -1.482", "H 4.169 1.128 -1.495", "H 3.614 -0.641 -2.937", "H 3.196 1.586 -3.584", "H 2.494 0.320 1.268", "H 2.386 -1.635 -0.105", "H 0.568 -1.091 1.355", "H -2.192 -2.230 3.376", "H -1.693 -0.755 3.350", "H -1.778 -0.393 -0.096", "H -1.795 -2.097 -0.170", "H -3.240 -1.270 -0.183", "H 0.378 -0.007 3.788", "H -0.506 1.080 3.113", "H 0.082 2.809 1.753", "H -0.775 1.776 0.955", "H -2.330 -1.338 1.245", "H -1.527 1.545 -1.036"], "saddle 2": ["Si 2.493 -0.718 2.031", "Si 0.782 0.243 0.768", "Si 0.696 2.567 1.018", "Si -0.435 0.366 3.486", "O -1.966 0.120 -1.919", "N 0.022 1.665 -2.979", "O -0.460 -3.089 -0.820", "O -0.661 -0.626 0.431", "O -1.764 -2.369 -3.126", "H 2.114 -2.086 2.484", "H 2.777 0.097 3.244", "H 3.783 -0.869 1.286", "H 1.264 0.064 -0.665", "H 1.236 3.308 -0.165", "H 1.487 2.999 2.202", "H -0.702 3.047 1.205", "H -1.939 0.482 3.674", "H 0.016 1.557 4.303", "H -0.147 -0.749 4.472", "H -1.981 -0.732 -2.419", "H 0.009 1.657 -4.005", "H -0.773 1.069 -2.594", "H -0.072 2.632 -2.649", "H 0.917 1.286 -2.647", "H 0.483 -3.282 -0.931", "H -0.490 -2.227 -0.341", "H -1.231 -0.680 1.220", "H -1.578 -0.127 -1.049", "H -1.290 -2.730 -2.335", "H -2.587 -2.877 -3.180"], "intermediate 2": ["Si -1.014 1.762 1.991", "Si -0.372 2.170 -0.238", "Si 1.840 2.955 -0.310", "Si -3.266 -0.584 -0.214", "O 1.786 -0.641 -1.644", "N -0.233 -2.215 0.719", "O 2.238 -0.867 1.072", "O -0.465 0.788 -1.176", "O 0.782 -3.208 -1.753", "H -0.500 2.868 2.848", "H -2.488 1.698 2.174", "H -0.417 0.491 2.480", "H -1.258 3.233 -0.798", "H 2.742 2.096 0.502", "H 1.881 4.333 0.251", "H 2.362 2.996 -1.703", "H -4.186 0.625 -0.216", "H -4.069 -1.480 -1.147", "H -3.706 -1.192 1.110", "H 2.318 -0.209 -2.328", "H 0.056 -2.760 -0.123", "H -1.003 -1.570 0.444", "H -0.556 -2.842 1.462", "H 0.596 -1.665 1.037", "H 2.266 0.010 1.484", "H 2.246 -0.693 0.102", "H -1.268 0.208 -0.932", "H 0.955 -0.106 -1.564", "H 1.239 -2.338 -1.840", "H 1.493 -3.863 -1.688"], "saddle 3": ["Si -0.994 2.854 1.815", "Si 0.885 2.257 0.530", "Si 2.151 0.714 1.788", "Si 2.203 -0.710 -1.822", "O -1.929 0.432 -1.045", "N -1.646 -1.252 1.189", "O 0.426 1.632 -0.924", "O -1.522 -1.890 -2.472", "O -0.295 -3.164 -0.368", "H -0.572 3.604 3.031", "H -1.936 3.718 1.049", "H -1.749 1.652 2.264", "H 1.716 3.490 0.365", "H 1.383 -0.546 1.991", "H 2.428 1.289 3.136", "H 3.461 0.360 1.178", "H 2.230 -1.898 -0.877", "H 3.688 -0.474 -1.992", "H 1.877 -1.411 -3.124", "H -1.073 0.953 -1.037", "H -2.636 1.067 -1.236", "H -1.108 -2.029 0.733", "H -2.518 -1.613 1.588", "H -1.084 -0.829 1.936", "H 1.120 0.735 -1.307", "H -1.856 -0.536 0.455", "H -1.693 -1.015 -2.046", "H -0.907 -1.700 -3.197", "H -0.691 -2.779 -1.190", "H 0.643 -2.910 -0.412"], "the products' complex": ["Si -0.481 -0.246 2.894", "Si -0.490 -1.511 0.898", "Si 0.561 -3.565 1.405", "Si -2.409 2.292 0.092", "O 0.230 -0.751 -0.338", "N 1.704 1.451 -0.285", "O 0.531 2.449 -2.694", "O -0.960 0.175 -2.493", "O 2.193 -1.974 -1.664", "H -1.299 0.998 2.806", "H -1.018 -1.045 4.033", "H 0.904 0.170 3.257", "H -1.927 -1.839 0.621", "H 1.998 -3.367 1.749", "H -0.085 -4.229 2.574", "H 0.512 -4.527 0.267", "H -2.806 2.848 -1.225", "H -0.956 2.486 0.294", "H -3.149 3.004 1.164", "H 1.127 0.542 -0.223", "H -0.065 1.655 -2.695", "H 1.383 1.969 -1.131", "H 2.702 1.238 -0.365", "H 1.551 2.028 0.548", "H -0.060 3.209 -2.588", "H -2.740 0.850 0.145", "H -0.542 -0.226 -1.669", "H -0.775 -0.454 -3.205", "H 2.904 -2.099 -1.019", "H 1.460 -1.530 -1.150"]}, "run_times": ["search by a learned potential (OrbMol-v2) plus a model of solvation (30 atoms): 712 s on 32 vCPUs (Intel Xeon).", "convergence of saddles, with the descents to their ends, by B3LYP-D4 in C-PCM water, in PySCF, 5 runs (30 atoms): 599 to 1,107 s each on 8 vCPUs (AMD EPYC, Intel Xeon).", "relaxation of the lowest candidates by B3LYP-D4 in C-PCM water, in PySCF, 5 runs (30 atoms): 57 to 532 s each on 8 vCPUs (AMD EPYC, Intel Xeon).", "vibrations by B3LYP-D4 in C-PCM water, in PySCF, 7 runs (30 atoms): 489 to 672 s each on 32 vCPUs (AMD EPYC, Intel Xeon).", "def2-TZVPD single points in PySCF, in four functionals in SMD water, and in ωB97M-V also in C-PCM and a vacuum, 14 runs (3 to 30 atoms): 18 to 1,404 s each on 4 vCPUs (AMD EPYC, Intel Xeon).", "search by a learned potential (OrbMol-v2) plus a model of solvation, 3 runs (12 to 16 atoms): 17 to 433 s each on 16 vCPUs (AMD EPYC).", "relaxation of the lowest candidates by B3LYP-D4 in C-PCM water, in PySCF, 5 runs (3 to 16 atoms): 15 to 155 s each on 4 vCPUs (AMD EPYC).", "vibrations by B3LYP-D4 in C-PCM water, in PySCF (14 atoms): 98 s on 16 vCPUs (AMD EPYC).", "vibrations by B3LYP-D4 in C-PCM water, in PySCF, 4 runs (3 to 16 atoms): 7 to 267 s each on 4 vCPUs (AMD EPYC).", "search by a learned potential (OrbMol-v2) plus a model of solvation, 2 runs (3 to 5 atoms): 10 to 16 s each on 4 vCPUs (AMD EPYC)."]}